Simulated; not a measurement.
{"formula": "Li3CoMnO5", "space_group": "C2/m", "property": "band gap", "method": {"name": "HSE06, without phonons or spin–orbit coupling", "program": "dft", "known_error": "In our tests on 44 magnetic insulators of 3d metals, HSE06 missed the measured gap, mostly an edge of absorption, by 0.7 eV on average, and was usually too wide."}, "notes": ["Whether the gap is direct is judged in the zone of the magnetic cell, which is twice as large as the crystal's primitive cell and folds its bands.", "If this gap lies between the filled and the empty d levels of Co, HSE06 may overstate it, since in pyrite it sets such levels over 1 eV farther apart than GW does (Zhang and Jiang, 2021, Front. Chem. 9, 747972).", "Excitations within a partly filled d shell can absorb light far below this gap.", "The remaining notes are on the crystal's structure and ground state.", "r²SCAN+U can choose the wrong magnetic order, or give one to a crystal that really has none."], "caution": "The crystal's structure or ground state is in some doubt; see the notes after the results.", "structure": {"cell": {"a": 4.886, "b": 14.112, "c": 4.975, "beta": 108.9}, "sites": [["Li", "2a", 0, 0, 0], ["Li", "2d", 0, 0.5, 0.5], ["Li", "4g", 0, 0.199, 0], ["Li", "4g", 0, 0.4031, 0], ["Co", "4h", 0, 0.3006, 0.5], ["Mn", "4h", 0, 0.0996, 0.5], ["O", "4i", 0.2192, 0, 0.7283], ["O", "8j", 0.2415, 0.1988, 0.7188], ["O", "8j", 0.2475, 0.1065, 0.2759]], "relaxed_in": "r²SCAN+U (U = 2.3 eV on Co and 1.7 eV on Mn)", "starting_structure": "a calculated one from the Materials Project"}, "values": {"band_gap_eV": 3.72, "gap_type": "indirect", "least_direct_gap_eV": 3.75, "sizes_of_the_largest_moments_within_atomic_spheres_μB": {"Mn": 2.62}}, "ground_state": {"method": "r²SCAN+U", "program": "dft", "energy_above_hull_meV_per_atom": 18, "band_gap_eV": 2.42, "magnetic_order": "antiferromagnetic", "kind_of_order_is_decided_in_this_method": false}, "notes_on_the_results": {"notes": ["The remaining notes are on the crystal's structure and ground state.", "The magnetic order is undecided, since the lowest states are too close to rank with confidence.", "The gap depends on the order: in r²SCAN+U and on the same k-points, another state, with a net moment of 3.0 μB per formula unit, has a gap that is 0.25 eV narrower."]}, "run_times": {"this_property": ["HSE06 single point with band energies (40 atoms, 24 k-points, bands at 4 k-points, spin-polarised): 86 s on 16 vCPUs (AMD EPYC)."]}}